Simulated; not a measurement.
{"formula": "BaPb4Zr2Ti3O15", "space_group": "Pm", "property": "Bader charges", "method": {"name": "r²SCAN, with Bader's analysis of the density", "program": "our DFT code", "known_error": "In our tests on over 100 crystals, our DFT code's and VASP's mean charges of an element differed by 0.01 e in the median, and by about 0.3 e at most, in perchlorates, where our DFT code's match a calculation with all the electrons."}, "notes": ["Sites are numbered by element in the order of the structure's list, and are given only where an element's atoms differ by 0.05 e or more.", "A Bader charge is not an oxidation state: in a salt it's usually smaller, and in an alloy it also counts how the atoms share the space.", "Our own script averages the atoms' charges, and gives any maximum of the density on a bond between two like atoms of a non-metal or metalloid to those atoms.", "The values leave out spin–orbit coupling.", "The remaining notes are on the crystal's structure and ground state.", "The gap in r²SCAN is typically 20 to 30% too narrow, by our tests."], "structure": {"cell": {"a": 4.273, "b": 4.025, "c": 19.92, "beta": 90.25}, "sites": [["Ba", "1a", -0.0087, 0, -0.0001], ["Pb", "1a", 0.0627, 0, 0.5777], ["Pb", "1a", 0.0626, 0, 0.7863], ["Pb", "1a", 0.0656, 0, 0.3858], ["Pb", "1a", 0.0748, 0, 0.1944], ["Zr", "1b", 0.4893, 0.5, 0.8946], ["Zr", "1b", 0.499, 0.5, 0.6852], ["Ti", "1b", 0.5131, 0.5, 0.4843], ["Ti", "1b", 0.5179, 0.5, 0.2918], ["Ti", "1b", 0.5175, 0.5, 0.0984], ["O", "1a", 0.4109, 0, 0.6876], ["O", "1a", 0.4251, 0, 0.8957], ["O", "1a", 0.4278, 0, 0.4862], ["O", "1a", 0.434, 0, 0.2939], ["O", "1a", 0.4479, 0, 0.1015], ["O", "1b", 0.4173, 0.5, 0.5805], ["O", "1b", 0.4188, 0.5, 0.3892], ["O", "1b", 0.4224, 0.5, 0.1973], ["O", "1b", 0.4232, 0.5, 0.7904], ["O", "1b", 0.461, 0.5, 0.0036], ["O", "1b", 0.9227, 0.5, 0.4864], ["O", "1b", 0.9267, 0.5, 0.2936], ["O", "1b", 0.932, 0.5, 0.0993], ["O", "1b", 0.9574, 0.5, 0.9004], ["O", "1b", 0.9589, 0.5, 0.689]], "relaxed_in": "r²SCAN", "starting_structure": "a calculated one from the Materials Project"}, "values": {"mean_charges_e": {"Ba": 1.58, "Pb": 1.41, "Zr": 2.65, "Ti": 2.29, "O": -1.29}, "charges_of_unlike_sites_e": {"O1": -1.34, "O2": -1.36, "O3": -1.28, "O4": -1.28, "O5": -1.3, "O6": -1.31, "O7": -1.27, "O8": -1.27, "O9": -1.35, "O10": -1.33, "O11": -1.18, "O12": -1.17, "O13": -1.21, "O14": -1.37, "O15": -1.34}, "mean_basin_volumes_Å3": {"Ba": 21.5, "Pb": 20.4, "Zr": 10.0, "Ti": 7.3, "O": 13.2}}, "ground_state": {"method": "r²SCAN", "program": "our DFT code", "energy_above_hull_meV_per_atom": 26, "magnetic_order": "none"}, "run_times": {"this_property": ["Our DFT code, r²SCAN single point with Bader charges (25 atoms, 128 k-points): 38 s on 16 vCPUs (Intel Xeon)."]}}